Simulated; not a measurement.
{"formula": "HfZrMoCu", "space_group": "F-43m", "property": "relaxed structure and formation energy", "method": {"name": "r²SCAN", "program": "dft", "known_error": "On alloys and other crystals with few anions or none in our tests, it missed measured formation enthalpies by 0.05 eV per atom and volumes by 1.5% on average. Its competing phases and elements may have used any of our builds. Put on one zero, their energies agreed within 0.13 meV per atom in nine of ten, but about one magnetic run in fifty ended in another state."}, "notes": ["A learned potential took the relaxation's first steps, and DFT finished it. No distortion of lower symmetry was looked for, except any that an order of spins or orbitals brings, so the crystal may be unstable against one.", "The values with spin–orbit coupling rest on a further run, with no atom moved. All the others leave it out.", "The hull is built from a list of measured and predicted phases of these elements, in the same method. Most of those were relaxed by a learned potential and then loosely by DFT, which in a few left the potential's cell as it was.", "In our tests the cohesive energies of 22 transition metals missed by 0.4 eV per atom on average, and a compound carries its elements' errors in proportion.", "The states at the Fermi level are averaged over about 0.1 eV.", "Our list of phases has no other structure of this formula, so none was compared."], "structure": {"cell": {"a": 6.563}, "sites": [["Hf", "4a", 0, 0, 0], ["Zr", "4b", 0.5, 0.5, 0.5], ["Mo", "4c", 0.25, 0.25, 0.25], ["Cu", "4d", 0.75, 0.75, 0.75]], "relaxed_in": "r²SCAN", "before_relaxation": {"source": "a calculated one from the Alexandria database", "space_group": "F-43m", "cell": {"a": 6.598}, "sites": [["Hf", "4a", 0, 0, 0], ["Zr", "4b", 0.5, 0.5, 0.5], ["Mo", "4c", 0.25, 0.25, 0.25], ["Cu", "4d", 0.75, 0.75, 0.75]]}}, "values": {"formation_energy_eV_per_atom": -0.075, "energy_above_hull_meV_per_atom": 82, "cohesive_energy_eV_per_atom": 5.47, "band_gap_eV": 0.0, "states_at_fermi_level_per_eV_per_atom": 0.66, "unenhanced_sommerfeld_coefficient_mJ_per_K2_per_mol_of_atoms": 1.56, "density_g_per_cm3": 10.09, "volume_Å3_per_atom": 17.67, "magnetic_order": "none", "formation_energy_with_spin_orbit_eV_per_atom": -0.076, "band_gap_with_spin_orbit_eV": 0.0, "states_at_fermi_level_with_spin_orbit_per_eV_per_atom": 0.67, "dimensions_of_bonding": 3, "is_polar": false, "nearest_neighbours_Å": {"Hf–Cu": 2.84, "Zr–Mo": 2.84}, "neighbours": {"Hf": "4 Cu at 2.84 Å, 4 Mo at 2.84 Å and 6 Zr at 3.28 Å", "Zr": "4 Mo at 2.84 Å, 4 Cu at 2.84 Å and 6 Hf at 3.28 Å", "Mo": "4 Zr at 2.84 Å, 4 Hf at 2.84 Å and 6 Cu at 3.28 Å", "Cu": "4 Hf at 2.84 Å, 4 Zr at 2.84 Å and 6 Mo at 3.28 Å"}, "lowest_mixture_of_other_formulas": [{"formula": "HfMo2", "space_group": "Fd-3m", "share_of_atoms": 0.375, "formation_energy_eV_per_atom": -0.166, "structure_is_from": "the Materials Project"}, {"formula": "HfZrCu", "space_group": "I4mm", "share_of_atoms": 0.375, "formation_energy_eV_per_atom": -0.143, "structure_is_from": "OQMD"}, {"formula": "Zr7Cu10", "space_group": "Cmce", "share_of_atoms": 0.164, "formation_energy_eV_per_atom": -0.183, "structure_is_from": "the Materials Project"}, {"formula": "Zr2Cu", "space_group": "I4/mmm", "share_of_atoms": 0.086, "formation_energy_eV_per_atom": -0.128, "structure_is_from": "the Materials Project"}], "energy_above_that_mixture_meV_per_atom": 82}, "notes_on_the_results": {"notes": ["The formation energy is relative to hcp Hf, ω-Zr (lower in r²SCAN than its usual form), bcc Mo and fcc Cu.", "No lower state came from starting with parallel or opposed spins."]}, "run_times": {"relaxation_and_ground_state": ["The learned potential PET-MAD, first guess at the structure, which DFT may not use (4 atoms): 13 s on 4 vCPUs (AMD EPYC).", "r²SCAN single point, 13 runs: from 5 s (4 atoms, 432 k-points, light settings) to 27 s (8 atoms, 256 k-points, spin-polarised, light settings) on 4 vCPUs (AMD EPYC), summing to 2.6 min.", "r²SCAN relaxation, 2 runs (4 atoms, 4 steps): 9 s (8×8×8 k-mesh) and 22 s (14×14×14 k-mesh) on 4 vCPUs (AMD EPYC).", "r²SCAN single point with band energies (4 atoms, 9×9×9 k-mesh, bands at 108 k-points): 13 s on 4 vCPUs (AMD EPYC).", "r²SCAN single point with density of states (4 atoms, 2,000 k-points): 17 s on 4 vCPUs (AMD EPYC).", "r²SCAN+SOC single point with density of states (4 atoms, 2,000 k-points): 13 s on 16 vCPUs (AMD EPYC).", "Together these used 19 vCPU-minutes."]}}